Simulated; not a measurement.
{"formula": "Ca2Pd3AuAs4", "space_group": "P-4m2", "property": "Bader charges", "method": {"name": "r²SCAN, with Bader's analysis of the density", "program": "our DFT code", "known_error": "In our tests on over 100 crystals, our DFT code's and VASP's mean charges of an element differed by 0.01 e in the median, and by about 0.3 e at most, in perchlorates, where our DFT code's match a calculation with all the electrons."}, "notes": ["Sites are numbered by element in the order of the structure's list, and are given only where an element's atoms differ by 0.05 e or more.", "A Bader charge is not an oxidation state: in a salt it's usually smaller, and in an alloy it also counts how the atoms share the space.", "Our own script averages the atoms' charges, and gives any maximum of the density on a bond between two like atoms of a non-metal or metalloid to those atoms.", "Electrons between the atoms, as in an electride, count as an atom's unless the density has a maximum there.", "The values leave out spin–orbit coupling."], "structure": {"cell": {"a": 4.369, "c": 10.258}, "sites": [["Ca", "2g", 0, 0.5, 0.2504], ["Pd", "1a", 0, 0, 0], ["Pd", "2g", 0, 0.5, 0.6217], ["Au", "1b", 0.5, 0.5, 0], ["As", "1c", 0.5, 0.5, 0.5], ["As", "1d", 0, 0, 0.5], ["As", "2g", 0, 0.5, 0.8585]], "relaxed_in": "r²SCAN", "starting_structure": "a calculated one from the Alexandria database"}, "values": {"mean_charges_e": {"Ca": 1.47, "Pd": -0.42, "Au": -0.46, "As": -0.3}, "charges_of_unlike_sites_e": {"Pd1": -0.28, "Pd2": -0.49, "As1": -0.22, "As2": -0.21, "As3": -0.39}, "mean_basin_volumes_Å3": {"Ca": 14.3, "Pd": 20.2, "Au": 22.7, "As": 21.0}}, "ground_state": {"method": "r²SCAN", "program": "our DFT code", "energy_above_hull_meV_per_atom": 77, "magnetic_order": "none"}, "run_times": {"this_property": ["Our DFT code, r²SCAN single point with Bader charges (10 atoms, 432 k-points): 34 s on 4 vCPUs (AMD EPYC)."]}}